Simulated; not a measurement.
{"formula": "HfRhIrIn", "space_group": "F-43m", "property": "plasma frequency and Fermi velocity", "method": {"name": "r²SCAN", "program": "The DFT code and BoltzTraP2 26.3.1", "known_error": "In our tests on 28 metals, its plasma frequencies missed the measured ones by 13% in the median and were mostly too high, most of all in the magnets Fe and FeSn, at 1.7 and 2.6 times the measured."}, "notes": ["BoltzTraP2 interpolated the bands from 120 irreducible k-points. The sums over the Fermi surface are at 300 K, without spin–orbit coupling. The plasma frequency is Drude's, unscreened. All electrons are taken to have one mean free path λ, which isn't calculated. Correlations that make electrons heavier are left out.", "These are the figures of the magnetic order that is given, and can change much with that order."], "caution": "The crystal's structure or ground state is in some doubt; see the notes after the results.", "structure": {"cell": {"a": 6.46}, "sites": [["Hf", "4a", 0, 0, 0], ["Rh", "4c", 0.25, 0.25, 0.25], ["Ir", "4d", 0.75, 0.75, 0.75], ["In", "4b", 0.5, 0.5, 0.5]], "relaxed_in": "r²SCAN", "starting_structure": "a calculated one from the Alexandria database"}, "values": {"plasma_frequency_eV": 4.51, "rms_fermi_velocity_1e5_m_per_s": 4.24, "resistivity_times_mean_free_path_1e-16_ohm_m2": 11.6, "spin_polarisation_of_current_percent": 26}, "ground_state": {"method": "r²SCAN", "program": "dft", "energy_above_hull_meV_per_atom": 38, "magnetic_order": "ferromagnetic", "kind_of_order_is_decided_in_this_method": false}, "notes_on_the_results": {"notes": ["The mean plasma frequency is 3.58 eV for the majority spin and 2.75 eV for the minority spin, which add in squares. In these sums the two spins have 0.25 and 0.48 states per eV and atom, with root-mean-square velocities of 5.72 and 3.20 × 10⁵ m/s. With one relaxation time, the current's spin polarisation is 26%, in favour of the majority spin.", "The remaining notes are on the crystal's structure and ground state.", "The crystal lies 38 meV per atom above another structure of this formula, one from OQMD in space group I-4m2.", "The magnetic order is undecided, since the lowest states are too close to rank with confidence. DFT often gives a metal weak moments that the real one lacks, so this one's may not be real."]}, "run_times": {"this_property": ["r²SCAN single point with band energies, 2 runs (4 atoms, 15×15×15 k-mesh, spin-polarised): 40 s (bands at 47 k-points) and 48 s (bands at 120 k-points) on 4 vCPUs (Intel Xeon).", "r²SCAN single point with band energies (4 atoms, 15×15×15 k-mesh, bands at 320 k-points, spin-polarised): 25 s on 16 vCPUs (Intel Xeon).", "BoltzTraP2, band interpolation and Boltzmann transport, 2 runs (4 atoms, 8 bands): 10 s (120 irreducible k-points) and 11 s (47 irreducible k-points) on 4 vCPUs (AMD EPYC).", "Together these used 14 vCPU-minutes."]}}